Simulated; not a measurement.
{"formula": "SrWO4", "space_group": "I4_1/a", "property": "the gap and the moments in a hybrid functional", "method": {"name": "a hybrid functional, starting from the crystal as relaxed in r²SCAN", "program": "dft", "settings": {"hybrid": "r2SCANh"}, "run_in": "r²SCANh", "as_run": ["The DFT code calculated the crystal as relaxed in r²SCAN, with no atom moved, in r²SCANh, which has 10% exact exchange at every range, with the rest of exchange and correlation from r²SCAN."], "in_general": "Bands and any moments are made self-consistent in the hybrid from the ground state's magnetic order, with atoms held and without spin–orbit coupling. The less a crystal screens, the more exact exchange it needs. In our tests against 125 nonmagnetic solids' measured gaps, HSE06 was mostly nearer where PBE0 gave under 5 eV, which averaged 0.5 too wide. PBE0 was nearer above. Beyond 6.5 eV both fell short. The DFT code gives the levels and the moments, and our own scripts find the band edges among them."}, "notes": ["The DFT code calculated the crystal as relaxed in r²SCAN, with no atom moved, in r²SCANh, which has 10% exact exchange at every range, with the rest of exchange and correlation from r²SCAN."], "structure": {"origin_choice": 2, "cell": {"a": 5.431, "c": 11.93}, "sites": [["Sr", "4a", 0, 0.25, 0.125], ["W", "4b", 0, 0.25, 0.625], ["O", "16f", 0.1411, 0.015, 0.7076]], "relaxed_in": "r²SCAN", "starting_structure": "a calculated one from the Materials Project"}, "values": {"band_gap_by_r²SCANh_in_eV": 5.83}, "notes_on_the_results": {"notes": ["Band gap (r²SCANh): 5.83 eV, direct, at Γ. r²SCAN's own gap is 4.97 eV, and direct."]}, "run_times": {"this_calculation": ["r²SCANh single point with band energies (12 atoms, 32 k-points, bands at 3 k-points): 12 s on 16 vCPUs (AMD EPYC)."]}}